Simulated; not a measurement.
{"what": "Modifying a surface, as before an etch: added HBr, on bare rutile GeO₂(110)", "coverage": "4 HBr molecules in the cell, which is 3.7 per nm², or 2/3 for each (1×1) cell of the unreconstructed face", "series": "The coverage changes, through 1, 2, 3, 4, 6 and 9 in the cell.", "method": "Plane-wave PAW DFT in our DFT code, with a smooth cutoff centred on 570 eV, a Γ-centred 2×2 mesh, a dipole correction, and Gaussian smearing of 0.02 eV, extrapolated to zero. Slabs and gases were relaxed in r²SCAN+rVV10. RPBE, rev-vdW-DF2 and HSE06 are single points on the r²SCAN+rVV10 structures and lattice, and of those only rev-vdW-DF2 has dispersion. The cell keeps the untreated lattice, so a modified layer can be strained. Energies have no zero-point, thermal or spin–orbit terms, and none is a barrier. Each slab's energy had a search for lower electronic states, spin-polarised ones included (a lighter one in HSE06). Each gas is the lowest of a few shapes, in each functional's own lowest spin, which needn't be the measured ground state.", "starting_surface": "Ge₄₈O₉₆, over 107.1 Å². The slab was cut from the bulk crystal, with 4 trilayers, of which the lowest 2 are held. Its back is bare and relaxed. Binding on this face changes with the number of layers. On the bare slab, split water is bound about 0.1 eV (7%) more weakly than with five or six.", "search": "Basin hopping with short anneals, on the learned potentials PET-MAD-XS and PET-MAD-S (1.6), which have no spin, tried 8,224 structures, with the added atoms on the surface, in its bonds and beneath it. The lowest structures at a lower coverage (repeated at other sites) and with other added elements were also tried here, first on a learned potential. The surface's own atoms could move, but none was added or lost. A structure didn't count if a molecule had come off (but for a hydride that hydrogen bonds hold), if two like added atoms had bonded, if one lay among the held atoms, or if it stood over 6 Å above the starting top. DFT calculated 16 of them and relaxed 11, with PET-MAD-S choosing the optimiser's steps. The lowest in this cell needn't be the real surface's form, nor one that it can reach.", "known_errors": "This surface's values haven't been checked against measurements. On elemental metals, r²SCAN+rVV10 overbound 14 measured adatoms by a mean 12% of their bonds (0.41 eV), and RPBE erred by 5%. Against nine measured enthalpies of reactions among main-group gases, the bare electronic energies were off by a mean 2% (0.16 eV) in r²SCAN+rVV10, 8% in RPBE, 5% in rev-vdW-DF2 and 2% in HSE06. Against four of tungsten's fluorides, which also lack spin–orbit coupling, r²SCAN+rVV10 overbound by a mean 7% (0.9 eV). Removal energies haven't been checked against measurements, and aren't etch rates. They can jump by several eV between coverages, with how well the hole heals. Of about 1,600 whose remaining atoms another calculation also reached, a fifth were over 10% lower with the rest in its lowest known form. RPBE's removal energies can be far below the others'. In one test each on Si, TiN and HfO₂, relaxing the slabs in RPBE at its own volume raised them by 1, 5 and 19% (up to 0.65 eV), which closed under a fifth of that difference. A second search, twice as hard and from another seed, ended over 0.05 eV a cell above or below the first in 3 of 78 plain overlayers, and in 33 of 76 rebuilt layers. Those 33 differed by a median 3% of the mean reaction energy (0.04 eV), and four by over 10%. On the same structures and one k-point, VASP differed from our DFT code by a mean 0.7% in both 173 reaction energies (0.01 eV) and 100 removal energies (0.03 eV).", "lowest_structure_in_r²SCAN+rVV10": "The added atoms lie on the surface, and break none of its back bonds. Still whole: 0 of the 4 HBr.", "reaction_energies_eV (negative is downhill)": [{"reaction": "HBr(g) → HBr(surface, split or whole)", "mean_from_the_starting_surface": {"r²SCAN+rVV10": -1.67, "RPBE": -0.68, "rev-vdW-DF2": -1.42, "HSE06": -1.28}, "methods_on_its_sign": "they agree", "mean_from_3_to_4_in_the_cell": {"r²SCAN+rVV10": -1.05, "RPBE": 0.08, "rev-vdW-DF2": -0.82, "HSE06": -0.59}}], "taking_off_an_atom": {"about": "The energy to take one atom of the surface into the gas, alone or with ligands from within 5 Å. PET-MAD-S ranked up to 12 unlike atoms that have enough within that reach, mostly with only their own and the nearest others, and DFT relaxed what the easiest of those left behind. That had no further search, so each value is an upper bound on its reaction's energy in this cell. A lone atom was taken from a modified site. Bonds and moves are net changes, since a like atom can drop into the hole. Only these products were tried.", "from_this_surface": [{"leaves_as": "GeBr₄(g)", "its_unpaired_electrons_in_r²SCAN+rVV10": 0, "energy_eV": {"r²SCAN+rVV10": 4.87, "RPBE": 0.85, "rev-vdW-DF2": 3.88, "HSE06": 3.17}, "methods_on_the_sign": "they agree", "bonds_cut": {"Ge–O": 6, "Ge–Br": 4}, "its_ligands": "It had none of its 4 ligands, and took 4 from other atoms.", "atoms_tried": 1, "largest_move_of_the_rest_Å": 1.24}, {"leaves_as": "H₂O(g)", "its_unpaired_electrons_in_r²SCAN+rVV10": 0, "energy_eV": {"r²SCAN+rVV10": 3.47, "RPBE": 2.14, "rev-vdW-DF2": 3.02, "HSE06": 3.02}, "methods_on_the_sign": "they agree", "bonds_cut": {"Ge–O": 2, "O–H": 1}, "its_ligands": "It had 1 of its 2 ligands, and took 1 from other atoms.", "atoms_tried": 4, "largest_move_of_the_rest_Å": 0.27}]}, "the_modified_layer": {"about": "All in r²SCAN+rVV10, as means over each group. For the surface's own atoms, two numbers are the values before and after the modification. Bonds are judged by distance. A back bond joins two of the starting surface's atoms, other than H and terminal groups, and counts as broken once it's 25% longer or another atom has gone into it. ICOHP (more negative for a stronger covalent bond, and not a bond energy) and the bond order ICOBI come from our DFT code's own, still provisional projection, and compare only between bonds of the same elements. Bader's charges are left out where their basins are in doubt. Löwdin's depend on the projection, and show only trends.", "added_atoms": [{"atoms": "4 Br, bonded to 1 Ge", "height_over_those_Å": 2.41, "Bader_charge_e": -0.5, "Löwdin_charge_e": -0.25, "Br–Ge": {"length_Å": 2.435, "ICOHP_eV": -4.74, "ICOBI": 0.68}}, {"atoms": "4 H, bonded to 1 O", "height_over_those_Å": 0.63, "Bader_charge_e": 0.62, "Löwdin_charge_e": 0.4, "H–O": {"length_Å": 0.99, "ICOHP_eV": -8.66, "ICOBI": 0.71}}], "lowest_and_highest_added_atom_over_the_starting_top_Å": [0.63, 1.2], "mean_distance_to_the_nearest_like_added_atom_Å": {"Br": 3.47, "H": 3.3}, "the_surface's_atoms": [{"atoms": "4 Ge, bonded to 1 Br of the added atoms", "rise_Å": 0.24, "Bader_charge_e": [2.53, 2.41], "change_of_Löwdin_charge_e": -0.2, "back_bonds_an_atom": {"before": 5.0, "kept": 5.0}, "kept_back_bonds": {"to": "O", "length_Å": [1.852, 1.907], "ICOHP_eV": [-6.25, -5.4], "ICOBI": [0.613, 0.51]}}, {"atoms": "4 O, bonded to 1 H of the added atoms", "rise_Å": -0.01, "Bader_charge_e": [-1.23, -1.25], "change_of_Löwdin_charge_e": 0.1, "back_bonds_an_atom": {"before": 2.0, "kept": 2.0}, "kept_back_bonds": {"to": "Ge", "length_Å": [1.787, 1.918], "ICOHP_eV": [-7.64, -5.29], "ICOBI": [0.73, 0.498]}}], "broken_back_bonds_in_the_cell": 0}, "levels_eV": {"about": "The edges are the highest filled and lowest empty levels on the mesh, from the vacuum over the top face. The whole slab's are often states of its untreated back, so the upper half's take only levels with a third or more of their weight above about the starting slab's middle, and can jump by 1 eV or more as a level crosses that share. They are a thin slab's, which may be surface states, and aren't the bulk's ionisation energy or electron affinity.", "edges": {"r²SCAN+rVV10": {"before": {"whole_slab": [-8.27, -5.98], "upper_half": [-8.28, -5.98]}, "after": {"whole_slab": [-7.05, -5.58], "upper_half": [-7.05, -4.92]}}, "HSE06": {"before": {"whole_slab": [-9.12, -5.65], "upper_half": [-9.13, -5.65]}, "after": {"whole_slab": [-7.58, -5.24], "upper_half": [-7.58, -4.56]}}}, "rise_of_the_vacuum_level_over_the_held_atoms'_potential": {"r²SCAN+rVV10": -0.27, "RPBE": -0.2, "rev-vdW-DF2": -0.31, "HSE06": -0.28}}, "other_structures": {"others_that_r²SCAN+rVV10_relaxed_to_within_0.01_to_0.2_eV_a_cell": 2}, "structure": {"about": "Relaxed in r²SCAN+rVV10, in Cartesian Å, and without its 102 deepest atoms.", "cell": [[10.619, 0.0, 0.0], [3.333, 10.083, 0.0], [0.0, 0.0, 31.0]], "added": ["Br 3.16 5.92 15.12", "Br 6.80 0.88 15.12", "Br 7.15 9.20 15.12", "Br 10.79 4.16 15.12", "H 11.21 9.03 14.55", "H 4.23 3.99 14.55", "H 9.71 6.09 14.55", "H 2.74 1.05 14.55"], "others": ["O 2.31 1.68 13.92", "O 4.66 3.36 13.92", "O 11.63 8.40 13.92", "O 9.29 6.72 13.92", "O 13.95 10.08 13.88", "O 6.97 5.04 13.88", "Ge 5.87 4.24 12.72", "Ge 12.85 9.28 12.72", "Ge 1.10 0.80 12.72", "Ge 8.07 5.84 12.72", "Ge 2.85 5.89 12.71", "Ge 6.49 0.85 12.71", "Ge 11.10 4.19 12.71", "Ge 7.46 9.24 12.71", "O 2.37 4.05 12.69", "O 9.34 9.09 12.69", "O 11.58 6.03 12.69", "O 4.61 0.99 12.69", "Ge 3.49 2.52 12.66", "Ge 10.46 7.56 12.66", "O 10.62 2.37 12.65", "O 6.98 7.41 12.65", "O 3.33 7.71 12.65", "O 6.97 2.67 12.65", "O 4.73 5.78 12.60", "O 8.38 0.74 12.60", "O 5.57 9.35 12.60", "O 9.21 4.30 12.60", "Ge 8.80 2.52 12.39", "Ge 5.15 7.56 12.39", "O 2.29 1.67 11.50", "O 4.68 3.37 11.50", "O 9.27 6.71 11.50", "O 11.65 8.41 11.50", "O 13.95 10.08 11.41", "O 6.97 5.04 11.41", "O 11.11 4.19 10.75", "O 7.47 9.24 10.75", "O 2.83 5.89 10.75", "O 6.48 0.85 10.75", "O 8.80 2.52 10.62", "O 5.15 7.56 10.62"]}, "run_times": ["r²SCAN+rVV10 relaxation of the starting surface in our DFT code, with other functionals' single points (144 atoms): 1,311 s on 16 vCPUs (Intel Xeon).", "r²SCAN+rVV10 relaxations of a gas in our DFT code, with other functionals' single points, 3 runs (2 to 5 atoms): 87 to 800 s each on 8 vCPUs (AMD EPYC).", "relaxations with the treatment undone, on the learned potential PET-MAD-S (1.6): 30 s on 16 vCPUs (Intel Xeon 6975P-C).", "HSE06 single points in our DFT code, from r²SCAN+rVV10's states, 2 runs (144 to 152 atoms): 51 to 106 s each on one H100.", "basin hopping on the learned potentials PET-MAD-XS and PET-MAD-S (1.6), 2 runs (152 atoms): 3,211 to 7,705 s each on 16 vCPUs (AMD EPYC).", "r²SCAN+rVV10 relaxations of a coverage's candidates in our DFT code, with other functionals' single points (152 atoms): 5,175 s on 16 vCPUs (AMD EPYC 9755).", "relaxations with a learned potential, and not DFT, 2 runs (152 atoms): 2 s each on one shared H100.", "r²SCAN+rVV10 relaxations of the surfaces that products leave behind, in our DFT code, with other functionals' single points (149 atoms): 2,842 s on 16 vCPUs (AMD EPYC 9755)."]}